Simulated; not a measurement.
{"formula": "RuTe2", "space_group": "Pnnm", "property": "self-trapping of a carrier as a small polaron", "of": {"carrier": "hole"}, "method": {"name": "r²SCAN supercell at one k-point, searched from several distortions in PBEsol, with the carrier's self-interaction avoided by taking its energy from an orbital of the distorted, neutral cell and its forces from a run with a twentieth of it", "program": "VASP 6.6.1, with our DFT code for the permittivities", "known_error": "In 34 cases in oxides and halides, of which only three were free holes, it agreed with measurement on whether a carrier traps itself."}, "notes": ["The values leave out spin–orbit coupling."], "caution": "Some of these results are doubtful; see the notes after them.", "values": {"trapping_energy_eV": 0.0}, "structure": {"cell": {"a": 5.334, "b": 6.441, "c": 4.039}, "sites": [["Ru", "2a", 0, 0, 0], ["Te", "4g", 0.2196, 0.3671, 0]], "relaxed_in": "r²SCAN", "starting_structure": "a measured one from the Crystallography Open Database"}, "ground_state": {"method": "r²SCAN", "program": "our DFT code", "energy_above_hull_meV_per_atom": 0, "magnetic_order": "none"}, "notes_on_the_results": {"notes": ["The supercell has 48 atoms, and its images lie 10.7 Å apart. In that cell, at one mean-value k-point, away from Γ, VASP relaxed five starting distortions with PBEsol, in which none bound the hole, and then the likeliest of them with r²SCAN. In r²SCAN, at that k-point, the undistorted cell's highest filled orbital is 53% on Ru and 47% on Te, counting only what lies within spheres about the atoms.", "No self-trapped hole was found. From the likeliest starting structure it spread too far to count as localised in both functionals, even when the forces that it exerts on the atoms were artificially increased. So the trapping energy is given as 0. A large polaron, wider than the cell, isn't ruled out.", "A starting distortion around a single atom was calculated for Ru and Te. Much of the valence-band top lies on Ru.", "The remaining notes are on the crystal's structure and ground state.", "Without spin–orbit coupling, a narrow gap in r²SCAN of a compound of Sb, Te, Hg or Tl can be too wide as well as too narrow."]}, "run_times": {"this_property": ["Our DFT code, r²SCAN single point (6 atoms, 72 k-points): 5 s on 4 vCPUs (Intel Xeon 6975P-C).", "Our DFT code, r²SCAN DFPT Γ-point phonons, permittivity and Born charges with their ground state (6 atoms, 160 k-points, further k-points of its own for the field's response): 82 s on 4 vCPUs (AMD EPYC 9R45)."]}}